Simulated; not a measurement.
{"formula": "Tl4PbPu3O12", "space_group": "Im-3m", "property": "effective masses", "method": {"name": "r²SCAN without spin–orbit coupling or phonons, as the bare bands' conductivity masses, averaged over each edge's carriers at 300 K", "program": "The DFT code and BoltzTraP2 26.3.1", "known_error": "We have no test on magnets or on bands as narrow as its electrons', whose masses depend strongly on the functional, and whose real carriers often hop as small polarons."}, "notes": ["The distance to the next band is the least at one k-point, among the states within 0.1 eV of the edge.", "A density-of-states mass is that of one band with both spins which would hold as many carriers.", "The moments are held in their order, which a real crystal may have lost at 300 K. Another order, even of nearly the same energy, can halve or double a heavy mass.", "The calculated cell is nearly 4 copies of a smaller one. That folds the bands, so the next band can be the same one, brought from another wavevector.", "In reality an actinide's 5f bands are much changed by spin–orbit coupling and by correlation, which are left out, so the figures for any edge that is made of them are only a rough guide.", "The remaining notes are on the crystal's structure and ground state.", "A partly filled 5f shell has several states in r²SCAN, and a calculation can end in one that is up to 0.1 eV per atom above the lowest, with another gap and another ranking of the magnetic orders.", "r²SCAN puts the filled 5f levels of plutonium too high and the empty ones too low, so the real gap may be much wider than r²SCAN's, as it was by 1.5 to 2 eV in our tests of three dioxides.", "The ground state's two gaps alone don't show whether spin–orbit coupling has inverted the bands.", "With spin–orbit coupling a gap in r²SCAN is usually too narrow, unless the bands are inverted, so it needn't be nearer the real one than the gap without.", "r²SCAN can choose the wrong magnetic order, or give one to a crystal that really has none."], "caution": "Some of these results are doubtful; see the notes after them.", "structure": {"cell": {"a": 8.699}, "sites": [["Tl", "8c", 0.25, 0.25, 0.25], ["Pb", "2a", 0, 0, 0], ["Pu", "6b", 0, 0.5, 0.5], ["O", "12d", 0.25, 0, 0.5], ["O", "12e", 0.2822, 0, 0]], "relaxed_in": "r²SCAN", "starting_structure": "a calculated one from the Alexandria database"}, "values": {"electron_mass_mₑ": 4.5, "electron_density_of_states_mass_mₑ": 11, "effective_density_of_conduction_states_at_300_K_per_cm3": 8.7e+20, "distance_to_the_next_conduction_band_of_its_spin_eV": 0.0, "distance_to_the_conduction_bottom_of_the_other_spin_eV": 1.1, "hole_mass_mₑ": 1.6, "hole_density_of_states_mass_mₑ": 1.4, "effective_density_of_valence_states_at_300_K_per_cm3": 4.3e+19, "distance_to_the_next_valence_band_of_its_spin_eV": 0.2, "distance_to_the_valence_top_of_the_other_spin_eV": 0.68}, "ground_state": {"method": "r²SCAN", "program": "dft", "energy_above_hull_meV_per_atom": 92, "magnetic_order": "ferromagnetic"}, "notes_on_the_results": {"notes": ["Spin–orbit coupling, which is left out, takes much of r²SCAN's gap, so the real masses may be far from these, and even several times lighter.", "The gap of these bands, 0.43 eV, is well under HSE06's, 2.02, so their edges may be other states than the real ones, or have other shapes.", "The remaining notes are on the crystal's structure and ground state.", "The ground state's moments on plutonium are the spins alone, without the orbital moments that spin–orbit coupling brings. The real moments on plutonium, and their order, may be quite different, or they may vanish."]}, "run_times": {"this_property": ["r²SCAN single point with band energies, 6 runs (20 atoms, 256 k-points, spin-polarised): from 41 s (bands at 92 k-points) to 3.6 min (bands at 320 k-points) on 16 vCPUs (Intel Xeon), summing to 11 min.", "BoltzTraP2, band interpolation and Boltzmann transport (20 atoms, 9 bands, 328 irreducible k-points): 10 s on 4 vCPUs (AMD EPYC).", "Together these used 2.9 vCPU-hours."]}}